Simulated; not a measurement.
{"formula": "Ag5IO6", "space_group": "R-3c", "property": "relaxed structure and ground state", "method": {"name": "PBE+D3", "program": "dft", "in_general": "The crystal is relaxed with density functional theory in a plane-wave PAW code, using PBE+D3, with spin. That is PBE, a GGA functional, with the D3(BJ) correction for dispersion forces. DFT starts from a learned potential's guess (PET-MAD or PET-OMat) where that lies near the starting structure, and from the starting structure too where the guess goes far. A few collinear magnetic orders are tried wherever a moment survives, and the relaxation keeps the starting symmetry unless such an order lowers it. All this is at 0 K, for perfectly ordered crystals, without zero-point energy, spin–orbit coupling or a Hubbard U."}, "values": {"volume_Å3_per_atom": 13.72, "density_g_per_cm3": 7.69, "formation_energy_eV_per_atom": -0.163, "band_gap_eV": 0.09, "least_direct_gap_eV": 0.12, "magnetic_order": "none"}, "structure": {"cell": {"a": 5.896, "c": 32.815}, "sites": [["Ag", "12c", 0, 0, 0.1473], ["Ag", "18e", 0.2962, 0, 0.25], ["I", "6b", 0, 0, 0], ["O", "36f", 0.0584, 0.2946, 0.4665]], "relaxed_in": "PBE+D3", "starting_structure": "a measured one from the Crystallography Open Database", "before_relaxation": {"space_group": "R-3c", "cell": {"a": 5.937, "c": 32.147}, "sites": [["Ag", "12c", 0, 0, 0.1555], ["Ag", "18e", 0.3046, 0, 0.25], ["I", "6b", 0, 0, 0], ["O", "36f", 0.033, 0.2779, 0.4659]]}}, "measured": ["Measured at an unlisted temperature: a = 5.937 Å and c = 32.147 Å (Kovalevskiy and Jansen, Zeitschrift für anorganische und allgemeine Chemie, 2006; COD 1509923). The relaxed volume is 0.7% larger. In the measured cell, the relaxed fractional coordinates put every atom within 0.27 Å of its measured place."], "notes_on_the_results": {"notes": ["Relaxed Ag₅IO₆: space group R-3c, 24 atoms in the primitive cell, 13.72 Å³ per atom, 7.69 g/cm³", "Neighbours: Ag1 has 6 O (3 at 2.48 and 3 at 2.62 Å) and 3 Ag at 2.96 Å. Ag2 has 6 O (2 at 2.19, 2 at 2.79 and 2 at 2.82 Å, the nearest two 161° apart) and 4 Ag (2 at 2.96 and 2 at 3.03 Å). I has 6 O at 1.94 Å [IO₆ octahedron]. O has 1 I at 1.94 Å and 5 Ag (1 at 2.19 and 4 at 2.48 to 2.82 Å).", "DFT ends in this structure both from the starting structure and from a learned potential's guess.", "Formation energy: −0.163 eV per atom, from fcc Ag (space group Fm-3m), solid I₂ (space group Cmce) and O₂ molecules.", "Magnetism: no moments. No lower state came from starting with parallel or opposed spins.", "Band gap (PBE+D3): 0.09 eV, indirect, from a point near k = (0, 0.33, 0.17) to Γ. The least direct gap is 0.12 eV, at Γ. Here k is in the reciprocal axes of the conventional cell."]}, "run_times": {"this_calculation": ["PBE+D3 single point, 10 runs (24 atoms): from 7 s (64 k-points, light settings) to 48 s (32 k-points, spin-polarised) on 4 vCPUs, summing to 3.7 min.", "PBE+D3 single point, 5 runs: from 6 s to 26 s (both of those: 24 atoms, 64 k-points, spin-polarised, light settings) on 16 vCPUs, summing to 57 s.", "PBE+D3 relaxation (24 atoms, 196 k-points, 6 steps): 18 s on 16 vCPUs (Intel Xeon).", "PBE+D3 relaxation (24 atoms, 49 k-points, 6 steps): 14 s on 4 vCPUs (AMD EPYC).", "PBE+D3 single point with band energies (24 atoms, 196 k-points, bands at 95 k-points): 10 s on 16 vCPUs (AMD EPYC).", "PBE+D3 single point with band energies (24 atoms, 196 k-points, bands at 15 k-points): 19 s on 4 vCPUs (AMD EPYC).", "s-dftd3, D3 dispersion energies at several volumes (24 atoms): 1 s on 4 vCPUs (AMD EPYC).", "Together these used 40 vCPU-minutes."]}}